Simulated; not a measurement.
{"formula": "VMn2As", "space_group": "Fm-3m", "property": "orbital make-up of the electronic states", "method": {"name": "r²SCAN, with Löwdin's projections of the states", "program": "our DFT code", "known_error": "In our tests on 61 crystals, our DFT code and VASP agreed within 0.05 eV on a centre and 1 point on a share nine times in ten, but another choice of orbitals often changes a share by 10 to 60% of itself, and typically moves a centre by 0.1 eV, or by 0.3 for an early metal's d and 0.7 for a metal's p."}, "notes": ["Our DFT code projects the states on free atoms' orbitals, made orthogonal by Löwdin's method, and our own script averages over energy, so counts and shares are approximate.", "A shell's centre is the mean energy of the middle 80% of its filled states, over all its element's atoms, and its marks are the means around their 10% and 90% points. Its count includes its share of the bonds, so a formally empty shell has one too.", "Energies are from the Fermi level, and states are counted down to −12 eV, or −17 for V 3d, As 4s and As 4p. A shell may have gaps between its marks, so its centre is a mean and needn't be a level. Weight in a distant band can pull a mark far out, and the centre too.", "Densities of states are of both spins, and are converged to about 5%, except beside narrow peaks and in dips. Those at the Fermi level are averaged over about 0.1 eV, so beside a steep edge they take in its tail.", "The rest of the states lies in shells that aren't named, such as most elements' outer s, or in no orbital, as between the atoms. Most metals' empty p shells aren't projected on, so their neighbours' counts and shares take in part of that weight.", "The remaining notes are on the crystal's structure and ground state.", "r²SCAN can give a metal moments that are too large, or that the real one lacks, and can choose the wrong order.", "r²SCAN's large moments on Mn made several metals' volumes over 5% too large in our tests."], "values": {"filled_shells": {"V 3d": {"electrons_per_atom": 4.0, "centre_eV": -2.22, "lower_mark_eV": -4.7, "upper_mark_eV": -0.6}, "Mn 3d": {"electrons_per_atom": 5.7, "centre_eV": -3.11, "lower_mark_eV": -4.9, "upper_mark_eV": -1.4}, "As 4s": {"electrons_per_atom": 1.7, "centre_eV": -12.73, "lower_mark_eV": -13.4, "upper_mark_eV": -6.3}, "As 4p": {"electrons_per_atom": 4.0, "centre_eV": -5.39, "lower_mark_eV": -7.1, "upper_mark_eV": -2.0}}, "states_at_the_fermi_level_per_eV_per_atom": 0.89, "mean_states_per_eV_per_atom_in_ranges_from_the_fermi_level": {"−1.5 to 0 eV": 0.48, "−0.3 to 0 eV": 0.75, "0 to 0.3 eV": 0.89, "0 to 1.5 eV": 0.97}, "shares_at_the_fermi_level_percent": {"Mn 3d": 47, "V 3d": 30, "As 4s": 3, "As 4p": 3, "the rest": 17}, "states_at_the_fermi_level_per_eV_per_atom_of_its_element": {"V 3d": 1.05, "Mn 3d": 0.84, "As 4s": 0.12, "As 4p": 0.11}}, "structure": {"cell": {"a": 6.112}, "sites": [["V", "4a", 0, 0, 0], ["Mn", "8c", 0.25, 0.25, 0.25], ["As", "4b", 0.5, 0.5, 0.5]], "relaxed_in": "r²SCAN", "starting_structure": "a calculated one from the Alexandria database"}, "ground_state": {"method": "r²SCAN", "program": "our DFT code", "energy_above_hull_meV_per_atom": 273, "magnetic_order": "ferrimagnetic"}, "notes_on_the_results": {"notes": ["Within 1.5 eV of the Fermi level the density of states, per eV and atom and averaged over about 0.1 eV, is highest (1.23) at +0.55 eV. Within 1.5 eV of the Fermi level it is lowest (0.12) at −0.50 eV."]}, "run_times": {"this_property": ["Our DFT code, r²SCAN single point with density of states (4 atoms, 10×10×10 k-mesh, 19×19×19 k-mesh for the density of states, spin-polarised): 44 s on 4 vCPUs (Intel Xeon)."]}}